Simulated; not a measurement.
{"formula": "SrCaNi3", "space_group": "P3m1", "property": "a calculation that gave no result", "of": {"calculation": "magnetocrystalline anisotropy", "settings": {"functional": "r2SCAN", "self-consistent": false}}, "method": {"name": "magnetocrystalline anisotropy, for the crystal as relaxed in r²SCAN+rVV10", "program": "dft"}, "caution": "The crystal's structure or ground state is in some doubt; see the notes after the results.", "structure": {"cell": {"a": 4.02, "c": 8.318}, "sites": [["Sr", "1a", 0, 0, 0], ["Ca", "1b", "1/3", "2/3", 0.4392], ["Ni", "1a", 0, 0, 0.6663], ["Ni", "1b", "1/3", "2/3", 0.7533], ["Ni", "1c", "2/3", "1/3", 0.7067]], "relaxed_in": "r²SCAN+rVV10", "starting_structure": "a calculated one from the Open Quantum Materials Database"}, "ground_state": {"method": "r²SCAN+rVV10", "program": "dft", "energy_above_hull_meV_per_atom": 43, "magnetic_order": "ferromagnetic", "kind_of_order_is_decided_in_this_method": false}, "notes_on_the_results": {"notes": ["The anisotropy is not settled, since its moments vanish in this functional.", "The remaining notes are on the crystal's structure and ground state.", "The magnetic order is undecided, since the lowest states are too close to rank with confidence. DFT often gives a metal weak moments that the real one lacks, so this one's may not be real."]}, "run_times": {"this_calculation": ["r²SCAN single point with force-theorem magnetic anisotropy, stopped by an error, 3 runs (5 atoms, 405 k-points, spin-polarised): 66 s to 1.7 min each on 16 vCPUs (AMD EPYC), summing to 4.4 min."]}}